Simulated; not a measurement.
{"step": "Ni(iPr-dad)2* → Ni(CH3CH(CH3)NCHCHNC(CH3)CH3)(iPr-dad)* + H*", "abbreviations": {"iPr-dad": "1,4-diisopropyl-1,4-diazabutadiene, C8H16N2"}, "face": "NiAl(110)", "about": "Part of a network of reactions for the thermal atomic layer deposition of NiAl on itself. The slab was cut from the crystal at rev-vdW-DF2's lattice (a = 2.881 Å), and is 6.2 Å thick, with its lowest 50% of atoms held and Al and Ni outermost. In rev-vdW-DF2 it had the lowest surface energy of 8 endings of 5 low-index faces that aren't polar, each in its smallest cell, at chemical potentials midway between those of the film's equilibria with its two neighbouring solids. In rev-vdW-DF2's tests of this slab with Cl, CO and an adatom, a finer k-mesh than the energies' moved an energy of adsorption by up to 0.02 eV (1.2%), a wider cell (where the site was the same) by 0.01 eV (1.1%), and more held layers by 0.04 eV (2.9%), where the percentages are of those energies' mean size.", "method": "Plane-wave PAW DFT in our DFT code. rev-vdW-DF2 made the structures and vibrations, from starts that learned potentials proposed, and r²SCAN+rVV10, optB88-vdW and RPBE are single points on those structures. optB88-vdW is close kin to rev-vdW-DF2, so their agreement shows little, and RPBE has no dispersion, so it binds large fragments too weakly. A star marks what is adsorbed. Each fragment is alone in its cell on a clean face, where a film that grows is crowded and rough. Energies are electronic, with no zero-point energy unless they say so. The slab is Al56Ni56, with its lowest 56 atoms held, in a cell of 1.64 nm² by 27.5 Å, with a dipole correction. Its k-mesh is 2×2 shifted for structures and 3×3 for energies, which are extrapolated from a Gaussian smearing of 0.2 eV. Each energy had a search for lower electronic states. rev-vdW-DF2's also tested for a magnet, and the other methods have spin only where it found one. Wavenumbers are with the slab held still, so by the reduced mass the stretch of a bond to one of its atoms is too low, by up to about half where that atom is much the lighter. Reactants and products are each at their lowest found, and apart, from runs that aren't among those timed here. For a metal complex that any cycle doses, a whole silane, H2, O2, O3 and N2O, that is only among the forms in which it lands from the gas. Free molecules and solids were relaxed in rev-vdW-DF2 too, in cells and meshes of their own, and each method has one cutoff for them and the slab. Atoms count as bonded within 1.22 times the sum of their covalent radii plus 0.1 Å, and hollows of different stacking aren't told apart.", "search": "The learned potential PET-MAD began 18 scans and 40 guesses with the bonds half made, and refined the lowest, which it also tried at 24 other places. Another learned potential climbed from 32 copies of the lowest tops. A second search began from a low pose of Ni(iPr-dad)2* that DFT had relaxed. DFT tried 5 of the lowest paths, and a lower one may exist. Moves between sites and conformers are taken to be faster than the step. One calculator jumped between all these structures, which is the likely cause of any warning on its trajectory's energy.", "known_errors": ["Against 15 barriers of small molecules on Ru, Rh, Ir and NiAl, derived from measurements (three are those of functionals that match molecular beams, one of them RPBE), the mean absolute error was 0.41 eV (46% of the mean size) in rev-vdW-DF2, 0.50 (55%) in r²SCAN+rVV10, 0.35 (39%) in optB88-vdW and 0.16 (18%) in RPBE. On average rev-vdW-DF2 put the 7 from the gas 0.56 eV (77%) too low, the 5 splittings on the surface 0.29 eV (31%) too low and the 3 recombinations 0.28 eV (22%) too high. In rev-vdW-DF2, 29 differences between them of over 0.2 eV (0.87 on average) were 58% off, and 86% had the right sign. So rev-vdW-DF2 missed our pass mark (0.2 eV and 25%, with differences under 50% off and 85% right in sign). RPBE met it. Trends between faces are barely tested. No measured case had a halogen, a precursor or a large ligand, or was on Mo or a silicide.", "In all 26 whole reactions that were checked against tabulated enthalpies (of metal halides, carbonyls and RuO₄), all four methods put the way from the gaseous precursor to the film too far uphill, by a mean 1.6 to 1.9 eV a molecule (47% to 57% of the mean size). Their spread doesn't show this error, and how it's shared among the steps is unknown.", "A random 162 steps were searched again on PET-MAD alone, about three times as hard and from another seed. In rev-vdW-DF2 its top was over 0.1 eV lower (about 14% of a typical barrier) in 24, and that much higher in 11. Only 10 of the lower ones were converged saddles that lead to the products, and those were at most 0.5 eV lower.", "As a test of the program alone, VASP made r²SCAN+rVV10 single points on the same structures for 1099 steps of smaller fragments without spin. Its barriers differed from our DFT code's by a mean 0.004 eV (0.6% of their mean size), and by at most 0.03."], "outcome": "The top is a saddle that was converged on DFT's forces, with a negative curvature along its mode. DFT relaxations from its two sides gave the structures before and after it. Those could stop at 0.05 eV/Å, so either may be a shelf and no true minimum.", "top_above_the_reactants_eV": {"rev-vdW-DF2": 0.88, "r²SCAN+rVV10": 0.95, "optB88-vdW": 0.98, "RPBE": 0.87, "range": "0.11 eV, 12% of their mean size (0.10 eV without RPBE)"}, "top_above_the_free_molecule_eV": {"rev-vdW-DF2": -0.88, "r²SCAN+rVV10": -1.08, "optB88-vdW": -0.97, "RPBE": 1.69, "range": "2.77 eV, 240% of their mean size (0.20 eV without RPBE)", "signs": "differ, but only by RPBE's"}, "reaction_energy_eV": {"rev-vdW-DF2": -0.48, "r²SCAN+rVV10": -0.68, "optB88-vdW": -0.31, "RPBE": 0.38, "range": "1.06 eV, 229% of their mean size (0.37 eV without RPBE)", "signs": "differ, but only by RPBE's"}, "rates": {"about": "By transition-state theory, at kT/h over the highest in free energy of the top and the two sides, with no tunnelling, diffusion or count of equivalent paths. Where two fragments meet, a constant is per site, and is to be multiplied by both coverages. The adsorbate's atoms vibrate harmonically on a rigid slab, with imaginary modes and those under 50 cm⁻¹ raised to that, which understates the entropy of what is loosely bound.", "°C": [200, 300, 400], "forward": {"rev-vdW-DF2_zero_point_change_to_the_top_eV": -0.19, "rev-vdW-DF2_prefactor_over_the_top_at_300_°C_per_s": "1.3e+13", "log10_rate_constant_per_s": {"rev-vdW-DF2": [5.6, 7.0, 7.9], "r²SCAN+rVV10": [4.9, 6.4, 7.4], "optB88-vdW": [4.6, 6.1, 7.2], "RPBE": [5.7, 7.1, 8.1], "range": [1.1, 1.0, 0.9], "range_without_RPBE": [1.0, 0.9, 0.7]}}, "backward": {"rev-vdW-DF2_zero_point_change_to_the_top_eV": 0.04, "rev-vdW-DF2_prefactor_over_the_top_at_300_°C_per_s": "1.9e+13", "log10_rate_constant_per_s": {"rev-vdW-DF2": [-1.7, 0.9, 2.8], "r²SCAN+rVV10": [-4.6, -1.4, 0.8], "optB88-vdW": [-0.9, 1.6, 3.4], "RPBE": [7.6, 8.6, 9.3], "range": [12.2, 10.0, 8.5], "range_without_RPBE": [3.7, 3.0, 2.6]}}, "from_the_gas": {"about": "Of an ideal gas that is trapped at every collision, and then either leaves or takes this step, on 15 sites a nm².", "collisions_per_site_and_s_at_10_Pa": [4400.0, 4000.0, 3700.0], "log10_chance_per_collision": {"rev-vdW-DF2": [0.0, 0.0, -0.1], "r²SCAN+rVV10": [0.0, 0.0, 0.0], "optB88-vdW": [0.0, 0.0, 0.0], "RPBE": [-23.7, -20.7, -18.6], "range": [23.7, 20.7, 18.6], "range_without_RPBE": [0.0, 0.0, 0.1]}}}, "in_rev-vdW-DF2": {"apart": {"Ni(iPr-dad)2*": "Ni to 2 Al and 1 Ni; N to 1 Al (×2); C to 1 Ni", "Ni(CH3CH(CH3)NCHCHNC(CH3)CH3)(iPr-dad)*": "Ni to 2 Al and 1 Ni; N to 1 Al and 1 Ni; C to 1 Al and 1 Ni; C to 1 Ni (×2); N to 1 Al (×2)", "H*": "H to 1 Al and 2 Ni"}, "along_the_path": {"before": {"eV_against_the_top_on_the_structures_mesh": -0.89, "parting_C44–H45_Å": 1.11, "bonded": "Ni to 2 Al and 1 Ni; N to 1 Al (×2); C to 1 Ni"}, "top": {"eV_against_the_top_on_the_structures_mesh": 0.0, "parting_C44–H45_Å": 1.71, "bonded": "Ni to 2 Al and 1 Ni; N to 1 Al (×2); C to 1 Ni; H to 1 Ni"}, "after": {"eV_against_the_top_on_the_structures_mesh": -0.4, "parting_C44–H45_Å": 3.17, "bonded": "N to 1 Al; C to 1 Ni; H to 1 Al and 2 Ni"}}, "at_the_top": {"bonds_to_the_slab_Å": {"Ni1–Ni(s)": [2.77], "Ni1–Al(s)": [2.94, 2.98], "N17–Al(s)": [2.01], "C41–Ni(s)": [2.09], "N43–Al(s)": [2.25], "H45–Ni(s)": [1.58]}, "own_bonds_Å": {"C2–C6": 1.53, "C6–C8": 1.53, "C6–N12": 1.46, "N12–C13": 1.28, "Ni1–C15": 1.93, "C13–C15": 1.46, "Ni1–N17": 1.95, "C15–N17": 1.4, "N17–C18": 1.49, "C18–C20": 1.53, "C18–C24": 1.53, "C28–C32": 1.53, "C32–C34": 1.53, "Ni1–N38": 1.9, "C32–N38": 1.48, "N38–C39": 1.31, "C39–C41": 1.44, "Ni1–N43": 2.05, "C41–N43": 1.45, "N43–C44": 1.36, "C44–C46": 1.51, "C44–C50": 1.5}, "bader_charge_e": -1.02, "bader_charges_e": {"Ni1": 0.61, "C2": 0.03, "C6": 0.36, "C8": 0.03, "N12": -1.1, "C13": 0.68, "C15": 0.21, "N17": -1.26, "C18": 0.33, "C20": -0.0, "C24": 0.0, "C28": 0.02, "C32": 0.34, "C34": 0.0, "N38": -1.13, "C39": 0.54, "C41": 0.15, "N43": -1.24, "C44": 0.45, "C46": 0.02, "C50": 0.02}, "work_function_eV": {"clean": 4.87, "with_it": 3.76}, "d_band_centre_of_the_bonded_atoms_when_clean_eV": -1.54, "largest_move_of_a_slab_atom_Å": 0.32, "wavenumbers_cm-1": "479i 12i 28 45 54 58 71 79 90 95 103 110 119 127 135 145 152 168 180 182 198 206 212 221 228 238 240 248 253 266 273 289 298 306 318 327 337 362 364 399 404 423 443 474 484 486 503 532 563 578 599 602 664 708 712 774 783 791 818 853 862 878 882 904 905 907 915 919 926 927 930 931 953 959 982 1007 1009 1043 1079 1101 1104 1111 1116 1132 1137 1152 1153 1156 1223 1261 1267 1279 1288 1303 1306 1313 1316 1331 1335 1339 1342 1346 1351 1356 1356 1361 1368 1369 1397 1403 1413 1417 1420 1429 1430 1431 1434 1435 1441 1442 1443 1446 1455 1457 1458 1464 1538 1631 2679 2821 2838 2890 2907 2919 2920 2921 2925 2927 2937 2939 2942 2975 2982 2990 2991 2993 3002 3007 3009 3010 3012 3016 3022 3024 3026 3028 3029 3032 3042", "structure_Å": "Ni1 0.00 0.00 2.46; C2 5.13 2.58 5.19; H3 5.44 2.53 4.14; H4 6.01 2.44 5.83; H5 4.71 3.58 5.38; C6 4.08 1.51 5.49; H7 4.52 0.51 5.28; C8 3.63 1.55 6.95; H9 4.48 1.39 7.62; H10 2.88 0.77 7.15; H11 3.18 2.52 7.18; N12 2.92 1.74 4.63; C13 2.68 0.87 3.73; H14 3.32 -0.03 3.63; C15 1.69 0.92 2.65; H16 2.19 0.50 1.74; N17 0.68 1.82 2.30; C18 0.16 2.86 3.23; H19 -0.77 3.20 2.75; C20 1.09 4.07 3.32; H21 2.06 3.79 3.73; H22 1.22 4.53 2.33; H23 0.63 4.83 3.98; C24 -0.17 2.31 4.62; H25 0.74 2.20 5.22; H26 -0.67 1.33 4.56; H27 -0.85 3.01 5.14; C28 1.37 -1.90 5.05; H29 1.28 -0.80 5.08; H30 0.53 -2.32 5.61; H31 2.31 -2.18 5.55; C32 1.36 -2.42 3.61; H33 2.25 -2.04 3.08; C34 1.42 -3.95 3.60; H35 1.38 -4.36 2.58; H36 2.37 -4.27 4.05; H37 0.61 -4.40 4.20; N38 0.19 -1.84 2.92; C39 -0.84 -2.56 2.57; H40 -0.86 -3.65 2.72; C41 -2.01 -1.93 2.03; H42 -2.92 -2.43 2.35; N43 -1.98 -0.49 2.24; C44 -3.12 0.10 2.68; H45 -3.98 0.27 1.21; C46 -4.21 -0.70 3.36; H47 -5.06 -0.04 3.60; H48 -4.61 -1.53 2.76; H49 -3.82 -1.13 4.30; C50 -3.08 1.54 3.07; H51 -2.79 1.62 4.14; H52 -4.07 2.01 2.96; H53 -2.36 2.11 2.46; Al(s) 0.48 1.94 0.31; Al(s) -1.81 0.22 0.11; Ni(s) 0.56 -0.58 -0.19; Ni(s) -1.91 -2.33 -0.02; Ni(s) -4.23 0.98 -0.18"}}, "notes": ["Ni(iPr-dad)2* is taken as it lands from the gas, with no full bond from its Ni to the slab. A form with one may be much lower, and may be the one in which it lands on another face.", "Whatever has over nine atoms other than H is in a wider cell than the rest. Each energy is taken against its own cell's clean slab.", "In RPBE the reactant lies above the free molecule at this structure, so that method's rates here mean little."], "run_times": ["a search for a fragment's poses with the learned potential PET-MAD (165 atoms): 1,870 s on 16 vCPUs (AMD EPYC).", "a search for a step's saddles with the learned potential PET-MAD, 2 runs (165 atoms): 3,337 to 3,642 s each on 16 vCPUs (AMD EPYC, AMD EPYC 9755).", "rev-vdW-DF2 search for a saddle and its ends in our DFT code, with the learned potential PET-MAD choosing the steps, 3 runs (165 atoms): 995 to 3,756 s each on 16 vCPUs (AMD EPYC, AMD EPYC 9755).", "rev-vdW-DF2 relaxation of a slab in our DFT code (112 atoms): 39 s on 16 vCPUs (AMD EPYC).", "rev-vdW-DF2 single point on a slab in our DFT code, with a search for lower electronic states, 3 runs (112 to 165 atoms): 33 to 1,453 s each on 16 vCPUs (AMD EPYC, AMD EPYC 9755).", "r²SCAN+rVV10 single point on a slab in our DFT code, with a search for lower electronic states, 2 runs (112 to 165 atoms): 213 to 636 s each on 16 vCPUs (AMD EPYC, Intel Xeon Platinum 8488C).", "optB88-vdW single point on a slab in our DFT code, with a search for lower electronic states, 2 runs (112 to 165 atoms): 73 to 249 s each on 16 vCPUs (AMD EPYC, AMD EPYC 9755).", "RPBE single point on a slab in our DFT code, with a search for lower electronic states, 2 runs (112 to 165 atoms): 48 to 119 s each on 16 vCPUs (AMD EPYC, Intel Xeon 6975P-C).", "searches for saddles and their ends with a learned potential, and not DFT (165 atoms): 28 s on one shared H100.", "rev-vdW-DF2 force constants of an adsorbate by finite differences in our DFT code, 9 runs (165 atoms): 1,457 to 3,866 s each on 16 vCPUs (AMD EPYC 9755, Intel Xeon 6975P-C)."]}